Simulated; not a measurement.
{"material": "amorphous Zr₇₆Si₂₄ oxynitride with 32% N", "family": "amorphous high-κ oxides", "design": {"base": "Zr", "second": "Si", "second_percent": 24, "third": null, "third_percent": 0, "fourth": null, "fourth_percent": 0, "nitrogen": 32}, "nominal_atomic_percent": {"N": 20.25, "O": 43.04, "Si": 8.81, "Zr": 27.9}, "method": "One cell of this glass, which learned potentials quenched from the melt and DFT then relaxed. One cell's values scatter about the glass's. Springs kept the hot anions from pairing. So fast a quench leaves more disorder than a real glass has, and the composition may really crystallise or unmix. VASP then calculated the cells in r²SCAN+rVV10 at one k-point, without spin. A cell counts as relaxed if no force is over 0.15 eV/Å. A learned potential proposes how the ions follow a strain or a field, and directions in which it slides are pinned. That can leave one cell's modulus a fifth too high. The moduli are Voigt's averages, an upper bound. Neighbours are counted within 1.32 times the cation's usual distance to its three nearest anions, and their means are over the cations. The mean bond length averages each kind of bond's median. The formation energy is from the elements' crystals and molecules, whose runs had their own cutoff and k-meshes, with no correction. The electrons' responses are plain r²SCAN's. The spectrum is of independent electrons on a finer mesh, with the empty bands raised by HSE06's shift. Tauc's line is fitted where α is 30,000 to 200,000 per cm, and no gap is given where it ends well below the cells' lowest transitions. The index is at 633 nm, from ε∞ in a finite field, with that spectrum's dispersion.", "check_against_measurements": {"summary": "Against measurements on dense films and bulk glasses of oxides and oxynitrides, this method's mean error, and its root-mean-square error in a change, were: density 1% low and 5% (45 cases); Young's modulus 18% low and 21% (29 cases); index 1% high and 3% (34 cases); dielectric constant κ 3% low and 37% (76 cases); Tauc gap 13% low and 23% (31 cases, and 1 with no value). Over amorphous materials of all sorts, they were 1% high and 2% for 50 bond lengths, and 1% high and 13% for 53 coordination numbers. No formation energy or thermal conductivity was compared.", "properties": {"density": {"bar": "met", "least_change_taken_as_resolved": "12%"}, "Young's modulus": {"bar": "missed, with an error in a change of 21% (23% among films), against a bar of 11% and 64% for predicting no change", "least_change_taken_as_resolved": "26%"}, "refractive index": {"bar": "missed, with an error in a change of 4.1% among films, against a bar of 3.5% and 19% for predicting no change", "least_change_taken_as_resolved": "7%"}, "dielectric constant κ": {"bar": "missed, with an error in a change of 37% (45% among films), against a bar of 15% and 90% for predicting no change", "least_change_taken_as_resolved": "57%"}, "Tauc gap": {"bar": "missed, with an error in a change of 23%, against a bar of 9% and 39% for predicting no change", "least_change_taken_as_resolved": "26%"}, "mean bond length": {"bar": "missed, with an error in a change of 2.7% among films, against a bar of 2% and 22% for predicting no change", "least_change_taken_as_resolved": "4%"}, "mean coordination number": {"bar": "missed, with an error in a change of 13% (15% among films), against a bar of 10% and 69% for predicting no change", "least_change_taken_as_resolved": "17%"}}}, "known_limit": "In the comparison with measurements, five of nine films with much La or Zr had a calculated κ of 1.6 to 1.8 times the measured one, though two of LaLuO₃ had a third too little. So a rise in κ that comes from adding either may not be real.", "atoms_in_the_cell": {"N": 20, "O": 42, "Si": 8, "Zr": 28}, "density_g_per_cm3": 5.042, "youngs_modulus_gpa": 145.854, "mean_coordination": 5.722, "mean_bond_length_angstrom": 2.092, "formation_energy_ev_per_atom": -2.823, "static_dielectric_constant": 20.752, "refractive_index": 2.299, "tauc_gap_ev": 3.703, "bulk_modulus_gpa": 123.23, "shear_modulus_gpa": 55.98, "electronic_dielectric_constant": 5.024, "hse06_gap_between_levels_at_gamma_ev": 3.743, "failures": [], "structure_from_the_learned_potential": {"cubic_cell_side_angstrom": 10.725, "positions_angstrom": {"N": [[10.266, 3.567, 8.355], [4.686, 4.494, 3.491], [1.773, 2.147, 3.098], [7.756, 0.446, 1.983], [7.924, 4.908, 5.111], [0.767, 6.07, 7.999], [5.981, 10.584, 10.526], [5.793, 0.552, 7.574], [4.021, 0.98, 4.038], [4.958, 9.468, 5.108], [0.392, 7.83, 1.929], [1.377, 1.81, 9.875], [3.059, 7.626, 6.411], [1.627, 2.638, 5.852], [5.949, 9.035, 2.374], [2.441, 4.196, 9.239], [3.992, 1.625, 9.449], [2.721, 10.529, 6.613], [8.695, 6.081, 8.279], [7.864, 5.652, 2.513]], "O": [[0.256, 7.489, 4.931], [5.883, 2.789, 1.755], [3.519, 4.863, 7.011], [10.613, 0.742, 8.188], [7.435, 6.827, 10.404], [0.42, 3.646, 1.344], [7.937, 9.974, 8.621], [5.735, 6.488, 8.15], [5.196, 6.223, 1.334], [9.847, 8.683, 7.508], [10.242, 8.4, 10.346], [8.41, 8.162, 3.097], [9.777, 2.722, 4.527], [2.59, 5.658, 2.011], [3.289, 9.898, 10.041], [2.968, 3.206, 0.812], [3.966, 0.621, 1.406], [1.492, 8.913, 8.678], [9.628, 1.792, 10.606], [3.889, 7.091, 3.52], [5.087, 4.343, 9.435], [4.983, 2.668, 6.188], [8.527, 2.989, 2.315], [10.49, 0.14, 5.242], [7.099, 4.071, 7.596], [5.804, 6.837, 5.249], [10.268, 0.441, 2.596], [10.595, 4.692, 5.874], [2.431, 9.266, 4.329], [7.098, 1.844, 9.364], [6.944, 2.143, 4.344], [7.666, 10.397, 5.096], [2.102, 5.413, 4.638], [0.81, 10.317, 0.646], [2.649, 6.716, 10.218], [10.413, 5.472, 10.419], [8.463, 1.628, 6.69], [8.176, 7.627, 5.69], [7.976, 4.047, 0.014], [10.511, 5.344, 3.126], [2.854, 8.675, 1.797], [7.946, 8.971, 0.582]], "Si": [[6.71, 0.275, 8.936], [10.152, 5.306, 8.759], [2.813, 2.712, 9.972], [4.164, 5.803, 2.502], [4.317, 0.332, 10.55], [3.396, 9.184, 5.786], [10.51, 2.055, 9.234], [6.817, 10.017, 1.244]], "Zr": [[5.469, 2.613, 8.038], [3.83, 5.851, 8.743], [1.71, 8.534, 0.13], [9.86, 9.329, 1.579], [9.206, 6.491, 4.18], [7.475, 2.07, 0.718], [8.734, 8.132, 9.232], [3.92, 5.976, 5.355], [1.694, 5.005, 0.311], [0.721, 1.561, 1.338], [6.971, 5.12, 9.42], [1.492, 4.177, 7.163], [6.802, 3.986, 3.434], [6.749, 8.645, 4.519], [5.635, 0.882, 5.493], [6.958, 7.217, 1.582], [7.165, 6.116, 6.594], [2.051, 0.073, 8.514], [8.977, 3.51, 6.357], [8.737, 1.122, 3.844], [1.827, 0.896, 4.913], [3.92, 2.464, 2.649], [0.837, 3.783, 4.14], [9.351, 4.648, 1.428], [1.688, 7.376, 3.399], [0.922, 7.739, 6.985], [9.298, 10.552, 6.773], [4.051, 9.795, 2.992]]}}, "structure_relaxed_by_dft": {"cubic_cell_side_angstrom": 10.711, "positions_angstrom": {"N": [[10.236, 3.576, 8.257], [4.685, 4.492, 3.452], [1.793, 2.187, 3.12], [7.908, 0.307, 1.907], [7.817, 4.82, 5.212], [0.729, 6.075, 7.9], [5.95, 10.589, 10.542], [5.744, 0.545, 7.574], [4.018, 1.004, 4.029], [4.933, 9.466, 5.073], [0.365, 8.028, 1.874], [1.365, 1.875, 9.77], [3.038, 7.634, 6.371], [1.432, 2.593, 5.9], [5.944, 9.031, 2.403], [2.461, 4.249, 9.197], [3.996, 1.658, 9.437], [2.68, 10.534, 6.57], [8.669, 6.073, 8.308], [7.839, 5.557, 2.664]], "O": [[0.261, 7.511, 4.915], [5.881, 2.694, 1.746], [3.689, 4.917, 7.05], [10.553, 0.741, 8.142], [7.976, 6.487, 0.055], [0.343, 3.691, 1.481], [7.872, 9.904, 8.598], [5.842, 6.592, 8.411], [5.21, 6.241, 1.322], [9.819, 8.669, 7.517], [10.245, 8.464, 10.269], [8.329, 8.025, 3.185], [9.754, 2.73, 4.471], [2.552, 5.628, 2.05], [3.289, 9.906, 9.984], [2.841, 3.151, 0.798], [3.881, 0.627, 1.394], [1.506, 8.926, 8.628], [9.655, 1.795, 10.562], [3.835, 7.077, 3.514], [5.122, 4.338, 9.503], [5.057, 2.686, 6.172], [8.487, 2.984, 2.293], [10.384, 0.133, 5.183], [7.109, 4.064, 7.709], [5.773, 6.83, 5.351], [10.367, 0.521, 2.543], [10.455, 4.812, 5.695], [2.4, 9.277, 4.297], [7.129, 1.785, 9.337], [6.964, 2.021, 4.284], [7.656, 10.335, 5.118], [2.097, 5.167, 4.882], [0.818, 10.397, 0.509], [2.619, 6.703, 10.237], [10.467, 5.409, 10.35], [8.388, 1.61, 6.663], [8.154, 7.554, 5.778], [8.016, 3.893, 10.677], [10.575, 5.544, 3.033], [2.85, 8.673, 1.764], [7.843, 8.863, 0.51]], "Si": [[6.666, 0.238, 8.925], [10.153, 5.284, 8.695], [2.805, 2.751, 9.891], [4.153, 5.802, 2.485], [4.289, 0.359, 10.536], [3.372, 9.191, 5.754], [10.484, 2.081, 9.156], [6.793, 9.954, 1.236]], "Zr": [[5.509, 2.618, 8.04], [3.891, 5.857, 8.824], [1.707, 8.579, 0.087], [9.829, 9.516, 1.416], [9.206, 6.349, 4.344], [7.498, 2.011, 0.707], [8.721, 8.08, 9.233], [3.899, 6.013, 5.351], [1.675, 4.995, 0.313], [0.818, 1.647, 1.266], [7.006, 5.125, 9.517], [1.571, 4.299, 6.942], [6.791, 3.913, 3.462], [6.758, 8.598, 4.568], [5.642, 0.871, 5.482], [7.021, 7.165, 1.691], [7.11, 6.066, 6.684], [2.04, 0.11, 8.466], [8.985, 3.467, 6.351], [8.783, 1.081, 3.817], [1.738, 0.922, 4.884], [3.925, 2.468, 2.649], [0.75, 3.826, 3.967], [9.248, 4.733, 1.365], [1.581, 7.426, 3.301], [0.908, 7.779, 6.953], [9.232, 10.514, 6.772], [4.033, 9.777, 2.98]]}}, "run_times": ["melt and quench on the learned potential PET-MAD-S 1.6 (with VASP's single points, to correct its pressure), 6 runs (98 to 101 atoms): 4,894 to 10,970 s each on 4 vCPUs (AMD EPYC).", "r²SCAN+rVV10 relaxation in VASP, 6 runs (98 to 101 atoms): 255 to 464 s each on 16 vCPUs (AMD EPYC, Intel Xeon).", "r²SCAN response to a field in VASP, 4 runs (98 to 101 atoms): 833 to 2,419 s each on 16 vCPUs (AMD EPYC, Intel Xeon).", "r²SCAN+rVV10 force constants in VASP, 4 runs (98 to 101 atoms): 393 to 605 s each on 16 vCPUs (AMD EPYC, Intel Xeon).", "r²SCAN+rVV10 elastic constants in VASP, 6 runs (98 to 101 atoms): 574 to 1,103 s each on 16 vCPUs (AMD EPYC, Intel Xeon).", "HSE06 levels in VASP, 4 runs (98 to 101 atoms): 138 to 296 s each on 16 vCPUs (AMD EPYC, Intel Xeon).", "r²SCAN optical spectrum in VASP, 4 runs (98 to 101 atoms): 510 to 887 s each on 16 vCPUs (AMD EPYC, Intel Xeon)."]}